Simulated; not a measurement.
{"formula": "La4Ga3Sn", "space_group": "Pmm2", "property": "magnetic moments under pressure", "method": {"name": "r²SCAN, from cells of slightly less and more volume with the shape and atoms relaxed, at 0 K", "program": "dft", "known_error": "In our tests of r²SCAN on three strongly magnetic metals, the net moment's fall with pressure was within 12% of the measured one in two of them, but three times too small in YFe₂, and in 29 crystals whose d ln m/d ln V was 1 or more, another meta-GGA found no magnetic order in half, and typically differed by a factor of two in the rest."}, "notes": ["The values leave out spin–orbit coupling.", "The remaining notes are on the crystal's structure and ground state.", "r²SCAN can give a metal moments that are too large, or that the real one lacks, and can choose the wrong order."], "caution": "Some of these results are doubtful; see the notes after them.", "values": {"log_moment_slope_with_log_volume": 0.3, "hydrostatic_bulk_modulus_GPa": 53.3}, "structure": {"cell": {"a": 4.319, "b": 4.657, "c": 11.653}, "sites": [["La", "1a", 0, 0, 0], ["La", "1b", 0, 0.5, 0.4892], ["La", "1c", 0.5, 0, 0.7082], ["La", "1d", 0.5, 0.5, 0.2193], ["Ga", "1a", 0, 0, 0.2882], ["Ga", "1b", 0, 0.5, 0.7735], ["Ga", "1c", 0.5, 0, 0.4223], ["Sn", "1d", 0.5, 0.5, 0.9231]], "relaxed_in": "r²SCAN", "starting_structure": "a calculated one from the Alexandria database"}, "ground_state": {"method": "r²SCAN", "program": "dft", "energy_above_hull_meV_per_atom": 21, "magnetic_order": "antiferromagnetic", "kind_of_order_is_decided_in_this_method": false}, "notes_on_the_results": {"notes": ["With 2% less and more volume (steps of 0.02 in ln V), and the shape and atoms relaxed, in the same magnetic order, the pressure changes by +1.10 and −1.03 GPa, which is a bulk modulus of 53.3 GPa. Each 1% of volume changes a by 0.31%, b by 0.33% and c by 0.36%.", "The integral of the spin density's size, which is 0.22 μB per atom, changes by −0.80% when squeezed and by +0.39% when stretched, so d ln m/d ln V is 0.30.", "Its elastic constants didn't settle whether the structure is mechanically stable, and these results are for it with its symmetry kept.", "The remaining notes are on the crystal's structure and ground state.", "The magnetic order is undecided, since the lowest states are too close to rank with confidence."]}, "run_times": {"this_property": ["r²SCAN relaxation in a fixed cell, 6 runs (16 atoms, 216 k-points, spin-polarised): from 2.5 min (3 steps) to 7.4 min (4 steps) on 16 vCPUs, summing to 24 min."]}}